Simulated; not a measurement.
{"formula": "V2Te2O9", "space_group": "Fdd2", "property": "refractive index and optical absorption", "method": {"name": "r²SCAN by independent particles, moved to HSE06's gap, without excitons, local fields, phonons or spin–orbit coupling", "program": "dft", "known_error": "In our tests on 54 crystals with direct gaps over 1.2 eV, it missed the refractive index measured below the gap by 3% on average, while Abbe numbers were about a quarter too high, and absorption near the edge was often only half the measured."}, "notes": ["If p, d or f levels of Te form a band edge, spin–orbit coupling mixes them, which can brighten a weak or forbidden transition, though not one that parity forbids, and can shrink the spread between polarisations.", "The onsets share the error of HSE06's gap. In our tests on 25 oxides of early transition metals to which it gave 2 to 4 eV, HSE06 missed the measured gap, mostly an edge of absorption, by 0.4 eV on average, and was usually too wide.", "Coordinates of k are in the reciprocal axes of the conventional cell.", "The remaining notes are on the crystal's structure and ground state.", "In our tests on thirteen oxides of pentavalent V, the gap in r²SCAN was from 13% narrower than the measured one to 30% wider, and more often wider."], "structure": {"cell": {"a": 6.82, "b": 28.246, "c": 7.191}, "sites": [["V", "16b", 0.0518, 0.1594, 0], ["Te", "16b", 0.0668, 0.2024, 0.4535], ["O", "8a", 0, 0, 0.1203], ["O", "16b", 0.0036, 0.0961, 0.2053], ["O", "16b", 0.0221, 0.3055, 0.7089], ["O", "16b", 0.035, 0.108, 0.8248], ["O", "16b", 0.1053, 0.2022, 0.8634]], "relaxed_in": "r²SCAN", "starting_structure": "a measured one from the Crystallography Open Database"}, "values": {"refractive_index_at_long_wavelengths": 2.24, "electronic_permittivity": 5.0, "refractive_index_at_589_nm": 2.33, "refractive_index_at_589_nm_by_polarisation": {"along a": 2.3, "along b": 2.37, "along c": 2.33}, "birefringence_at_long_wavelengths": 0.06, "birefringence_at_589_nm": 0.063, "abbe_number": 17, "onset_of_direct_absorption_at_1_per_μm_eV": 3.72, "onset_above_band_gap_eV": 0.13, "onset_of_direct_absorption_at_10_per_μm_eV": 4.14, "direct_absorption_at_589_nm_per_μm": 0, "efficiency_of_an_ideal_solar_cell_0.5_μm_thick_by_direct_absorption_percent": 0.6}, "measured": ["The measured optical gap is about 2 eV, from the cutoff near 620 nm, at an unstated temperature, by optical transmission, on a single crystal, taken here to be of the form with space group Fdd2 (Zhang et al., Crystal Research and Technology, 2012).", "A measured optical gap includes the effect of vibrations, which usually narrow it, by as much as 1 eV in the widest gaps. The exciton's binding lowers it too, and only some calculations include that. It can lie above a calculated one where the gap is indirect or forbidden, or where it is read from a Tauc plot, which depends on the kind of transition that is assumed."], "ground_state": {"method": "r²SCAN", "program": "dft", "energy_above_hull_meV_per_atom": 0, "magnetic_order": "none"}, "notes_on_the_results": {"notes": ["Every transition is moved up by 1.06 eV, which makes the least direct gap 3.59 eV, as in HSE06. That is also its band gap.", "The transition across r²SCAN's least direct gap, at the zone-boundary point k = (0.5, 0.5, 0.5), is weak: its Kane energy 2|p|²/m is 0.01 eV, as a mean over polarisations (0.01 along a, 0.00 along b and 0.03 along c). The first transition at that point whose mean Kane energy is 1 eV or more lies 2.67 eV higher.", "Some polarisation reaches 1 per μm at 3.64 eV, and at 3.79 eV all of them do, a spread of 0.15 eV. By axis, it is first reached at 3.71 eV along a, 3.79 eV along b and 3.64 eV along c.", "Up to 11 eV, the mean ε₂, smoothed, has peaks of 5.6 at 4.6 eV, 6.0 at 5.3 eV and 6.3 at 7.4 eV."]}, "run_times": {"this_property": ["HSE06 single point with band energies (26 atoms, 25 k-points, bands at 4 k-points): 55 s on 16 vCPUs (AMD EPYC).", "r²SCAN single point with independent-particle optics, 2 runs (26 atoms, 49 k-points): 78 s (1 k-point for the optics, 61 empty bands) and 18 min (96 empty bands) on 4 vCPUs (AMD EPYC).", "Together these used 91 vCPU-minutes."]}}